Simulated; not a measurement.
{"formula": "HfTiAs", "space_group": "Pnma", "property": "Bader charges", "method": {"name": "r²SCAN, with Bader's analysis of the density", "program": "our DFT code", "known_error": "In our tests on over 100 crystals, our DFT code's and VASP's mean charges of an element differed by 0.01 e in the median, and by about 0.3 e at most, in perchlorates, where our DFT code's match a calculation with all the electrons."}, "notes": ["A Bader charge is not an oxidation state: in a salt it's usually smaller, and in an alloy it also counts how the atoms share the space.", "Our own script averages the atoms' charges, and gives any maximum of the density on a bond between two like atoms of a non-metal or metalloid to those atoms.", "Electrons between the atoms, as in an electride, count as an atom's unless the density has a maximum there.", "The values leave out spin–orbit coupling."], "caution": "The crystal's structure or ground state is in some doubt; see the notes after the results.", "values": {"mean_charges_e": {"Hf": 1.13, "Ti": 0.82, "As": -1.95}, "mean_basin_volumes_Å3": {"Hf": 16.5, "Ti": 12.5, "As": 22.9}}, "structure": {"cell": {"a": 6.87, "b": 3.617, "c": 8.358}, "sites": [["Hf", "4c", 0.0432, 0.25, 0.165], ["Ti", "4c", 0.1324, 0.25, 0.5584], ["As", "4c", 0.2572, 0.25, 0.8579]], "relaxed_in": "r²SCAN", "starting_structure": "a calculated one from the Open Quantum Materials Database"}, "ground_state": {"method": "r²SCAN", "program": "our DFT code", "energy_above_hull_meV_per_atom": 0, "magnetic_order": "antiferromagnetic", "kind_of_order_is_decided_in_this_method": false}, "notes_on_the_results": {"notes": ["The remaining notes are on the crystal's structure and ground state.", "The magnetic order is undecided, since the lowest states are too close to rank with confidence. DFT often gives a metal weak moments that the real one lacks, so this one's may not be real."]}, "run_times": {"this_property": ["Our DFT code, r²SCAN single point with Bader charges (24 atoms, 240 k-points, spin-polarised): 3.3 min on 16 vCPUs (AMD EPYC)."]}}